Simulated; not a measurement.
{"formula": "NpO(AsO4)", "space_group": "C2/c", "property": "electric field gradients and quadrupole couplings", "method": {"name": "r²SCAN", "program": "dft", "known_error": "In our tests on 74 crystals, none a known magnet or with a U, 83 quadrupole couplings lay typically 10% from the measured ones, but small ones can be far off, and in four salts with nearly degenerate d orbitals Fe's Mössbauer splittings were mostly 1.6 to 3 times too large."}, "notes": ["The gradients are for atoms at rest. Vzz is the tensor's principal value of largest size. A coupling is the size of eQVzz/h, for the isotope's tabulated quadrupole moment Q (Stone, IAEA, INDC(NDS)-0833, 2021). A site's number counts its element's sites in the structure's order.", "Spin–orbit coupling is left out, which can move the gradients at and beside Np. In our tests it moved some heavy elements' by next to nothing, and Bi's in Bi₂Se₃ by over half.", "The gradients are those of the magnetic state, whose order, uneven filling of the orbitals or slight distortion can give a site a gradient or an asymmetry that the structure's symmetry forbids. Where it makes a site's atoms differ, the largest is given. An NQR line leaves out the hyperfine field of that order, which would split it.", "The remaining notes are on the crystal's structure and ground state.", "A partly filled 5f shell has several states in r²SCAN, and a calculation can end in one that is up to 0.1 eV per atom above the lowest, with another gap and another ranking of the magnetic orders.", "The ground state's moments on neptunium are the spins alone, without the orbital moments that spin–orbit coupling brings. The real moments on neptunium, and their order, may be quite different, or they may vanish.", "r²SCAN puts the filled 5f levels of neptunium too high and the empty ones too low, so the real gap may be much wider than r²SCAN's, as it was by 1.5 to 2 eV in our tests of three dioxides.", "With spin–orbit coupling a gap in r²SCAN is usually too narrow, so it needn't be nearer the real one than the gap without.", "r²SCAN can choose the wrong magnetic order, or give one to a crystal that really has none."], "caution": "Some of these results are doubtful; see the notes after them.", "values": {"sites": {"Np": {"Vzz_1e21_V_per_m2": null}, "As": {"Vzz_1e21_V_per_m2": 2.68, "asymmetry": 0.92, "Vzz_axis": "along c", "isotope": "75As", "quadrupole_coupling_size_MHz": 20.2, "highest_NQR_line_MHz": 11.4}, "O1": {"Vzz_1e21_V_per_m2": 4.46, "asymmetry": 0.2, "isotope": "17O", "quadrupole_coupling_size_MHz": 2.76, "highest_NQR_line_MHz": 0.822}, "O2": {"Vzz_1e21_V_per_m2": 12.4, "asymmetry": 0.08, "isotope": "17O", "quadrupole_coupling_size_MHz": 7.67, "highest_NQR_line_MHz": 2.3}, "O3": {"Vzz_1e21_V_per_m2": 13.0, "asymmetry": 0.12, "isotope": "17O", "quadrupole_coupling_size_MHz": 8.02, "highest_NQR_line_MHz": 2.4}}}, "structure": {"cell": {"a": 8.258, "b": 7.882, "c": 8.01, "beta": 120.48}, "sites": [["Np", "4a", 0, 0, 0], ["As", "4e", 0, 0.3877, 0.25], ["O", "4e", 0, 0.944, 0.25], ["O", "8f", -0.0123, 0.2638, 0.0708], ["O", "8f", 0.1922, 0.5105, 0.3427]], "relaxed_in": "r²SCAN", "starting_structure": "a calculated one from the Alexandria database"}, "ground_state": {"method": "r²SCAN", "program": "dft", "energy_above_hull_meV_per_atom": 0, "magnetic_order": "antiferromagnetic"}, "notes_on_the_results": {"notes": ["In 10²¹ V/m², Vzz comes out as +24.4 (asymmetry 0.63) at Np. That isn't given as a value, since the f shell may be partly filled, and this calculation can't be relied on for which of its orbitals are filled.", "By Löwdin's projections, As's p orbital along the axis of Vzz holds 0.64 electrons, and the two across it 0.65 each on average. These counts move charge from anions to cations, so they compare only between sites with like neighbours, and to about 0.03 electron. In our tests an imbalance of under 0.2 electron followed the gradient poorly.", "Where the asymmetry is near 1, Vzz's sign and axis say little."]}, "run_times": {"this_property": ["r²SCAN single point with electric field gradients (28 atoms, 96 k-points, spin-polarised): 60 s on 16 vCPUs (Intel Xeon).", "r²SCAN single point (28 atoms, 96 k-points, spin-polarised): 55 s on 16 vCPUs (AMD EPYC).", "Together these used 31 vCPU-minutes."]}}